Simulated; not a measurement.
{"formula": "HfB2O5", "space_group": "P2_1/c", "property": "the elastic constants, and the bulk, shear and Young's moduli", "method": {"name": "small strains, starting from the crystal as relaxed in PBE", "program": "our DFT code", "run_in": "PBE", "as_run": ["Our DFT code strained the relaxed crystal, in PBE."], "in_general": "The cell is strained slightly along each independent direction, its atoms are relaxed, and the elastic constants are read from the stresses, in the ground state's own method and magnetic order. The moduli are Hill's means for a dense polycrystal at 0 K. They say how a perfect crystal gives at first, and nothing of when it yields or breaks. Our DFT code, VASP or ABINIT gives the forces and stresses, and our own scripts fit the constants to them. Outside our DFT code they also relax the atoms, and they correct VASP's stress for its cutoff."}, "notes": ["Our DFT code strained the relaxed crystal, in PBE."], "values": {"bulk_modulus_in_GPa": 218, "shear_modulus_in_GPa": 133, "Young's_modulus_in_GPa": 332}, "structure": {"cell": {"a": 4.424, "b": 6.961, "c": 9.041, "beta": 90.63}, "sites": [["Hf", "4e", 0.0007, 0.112, 0.1705], ["B", "4e", 0.4664, 0.0873, 0.6672], ["B", "4e", 0.4714, 0.7298, 0.5762], ["O", "4e", 0.2119, 0.5902, 0.8199], ["O", "4e", 0.2295, 0.5983, 0.5321], ["O", "4e", 0.3071, 0.1548, 0.8087], ["O", "4e", 0.3304, 0.6039, 0.1504], ["O", "4e", 0.3496, 0.2224, 0.5556]], "relaxed_in": "PBE", "starting_structure": "a calculated one from the Materials Project"}, "notes_on_the_results": {"notes": ["Elastic constants in GPa (atoms relaxed under strains of about 1%, x along a and y in the plane of a and b): C₁₁ = 382, C₁₂ = 132, C₁₃ = 98.4, C₂₂ = 427, C₂₃ = 145, C₃₃ = 422, C₄₄ = 145, C₅₅ = 124, C₆₆ = 119, C₁₅ = −25.6, C₂₅ = −0.8, C₃₅ = −25.3, C₄₆ = −9.2.", "A polycrystal, by Hill's mean: bulk modulus 218 GPa, shear modulus 133 GPa, Young's modulus 332 GPa, Poisson's ratio 0.25."]}, "run_times": {"this_calculation": ["Our DFT code, PBE relaxation in a fixed cell for the elastic constants, 9 runs (32 atoms, 72 k-points): from 11 s (4 steps) to 48 s (5 steps) on 16 vCPUs, summing to 3.7 min."]}}